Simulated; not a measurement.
{"formula": "BiPtTe", "space_group": "P2_13", "property": "surface energy and work function", "of": {"face": "(1 1 0)", "termination": "Bi, with BiPt2Te at 1.13 Å beneath it as cut"}, "method": {"name": "r²SCAN+rVV10 on a slab", "program": "dft", "known_error": "In our r²SCAN tests, work functions were 0.2 eV too low on average and up to 0.7 (37 faces of 16 crystals), and five elements' mean surface energies within 21% of measurement; compounds' are untested."}, "notes": ["The surface stress is rough: in our test on one face of a metal, it went from 0.8 to 1.9 N/m with the mesh and the thickness.", "The cut parts a slightly buckled plane of atoms, and a face that ends in the whole plane can have very different values.", "The cut breaks 6.3 Bi–Pt (2.79 Å), 3.2 Bi–Te (2.99 Å) and 3.2 Pt–Te (2.74 Å) bonds per nm², besides 11.1 Bi–Te (3.69 to 3.74 Å) contacts, for the two new faces together.", "The slab is bare and stoichiometric. A learned potential (PET-OMat) chose its cut and starting positions, from which r²SCAN+rVV10 relaxed it. A reconstruction may have been missed, and no other thickness was tried.", "The values leave out spin–orbit coupling."], "caution": "Some of these results are doubtful; see the notes after them.", "values": {"surface_energy_J_per_m2": 0.81, "work_function_eV": 4.26, "tensile_surface_stress_averaged_over_directions_N_per_m": 1.0, "outer_atoms_move_out_from_slab_middle_A": {"Bi": -0.5}}, "structure": {"cell": {"a": 6.69}, "sites": [["Bi", "4a", 0.3688, 0.3688, 0.3688], ["Pt", "4a", 0.0043, 0.0043, 0.0043], ["Te", "4a", 0.6268, 0.6268, 0.6268]], "relaxed_in": "r²SCAN+rVV10", "starting_structure": "a calculated one from the Materials Project", "slab": {"atoms": 36, "thickness_A": 14.2, "surface_cell": {"a": 6.69, "b": 9.46, "gamma": 90.0}}}, "ground_state": {"method": "r²SCAN+rVV10", "program": "dft", "energy_above_hull_meV_per_atom": 0, "magnetic_order": "none"}, "notes_on_the_results": {"notes": ["Relaxing forms new Bi–Pt bonds of 2.86 Å in place of severed ones.", "It moves Bi atoms by up to 1.1 Å, so the values are of a face that has rearranged, and may no longer end as it was cut.", "Another cut of this face gives 0.81 J/m².", "The remaining notes are on the crystal's structure and ground state.", "An estimate puts this formula's other structure higher. It rests on a stored DFT result in the DFT code's r²SCAN, shifted by a fit to the scale of the DFT code's r²SCAN+rVV10. Only the shift depends on a structure that a learned potential relaxed."]}, "run_times": {"this_property": ["The learned potential PET-OMat, first guess at the structure, which DFT may not use (12 atoms): 12 s on 4 vCPUs (AMD EPYC).", "The learned potential PET-OMat, screening and relaxations of candidate slabs, 3 runs (at most 112 atoms): from 74 s (1 face) to 3.6 min (7 faces) on 16 vCPUs (AMD EPYC), summing to 6.2 min.", "r²SCAN+rVV10 relaxation in a fixed cell, 5 runs (cell with vacuum): from 62 s (24 atoms, 36 k-points, 5 steps) to 17 min (96 atoms, 12 k-points, 17 steps) on 16 vCPUs (AMD EPYC), summing to 24 min.", "r²SCAN+rVV10 single point, 9 runs: from 32 s (12 atoms, 810 k-points) to 6.6 min (96 atoms, 18 k-points, cell with vacuum) on 16 vCPUs (AMD EPYC), summing to 18 min.", "Together these used 13 vCPU-hours.", "These runs were for 5 cuts of its faces together."]}}